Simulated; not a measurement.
{"formula": "La6PdGa3", "space_group": "Pnnm", "property": "relaxed structure and formation energy", "method": {"name": "r²SCAN", "program": "dft", "known_error": "On alloys and other crystals with few anions or none in our tests, it missed measured formation enthalpies by 0.05 eV per atom and volumes by 1.5% on average. Its competing phases and elements may have used any of our builds. Put on one zero, their energies agreed within 0.13 meV per atom in nine of ten, but about one magnetic run in fifty ended in another state."}, "notes": ["The hull is built from a list of measured and predicted phases of these elements, in the same method. Most of those were relaxed by a learned potential and then loosely by DFT, which in a few left the potential's cell as it was.", "In our tests the cohesive energies of 22 transition metals missed by 0.4 eV per atom on average, and a compound carries its elements' errors in proportion.", "The states at the Fermi level are averaged over about 0.1 eV.", "A label such as La1 counts that element's sites, in the structure's order.", "The formation energy is relative to double hcp La, fcc Pd (ferromagnetic in r²SCAN, unlike the real metal; the moments lower that metal by about 10 meV per Pd atom) and α-Ga.", "Our list of phases has no other structure of this formula, so none was compared."], "structure": {"cell": {"a": 9.462, "b": 11.43, "c": 5.384}, "sites": [["La", "4g", 0.0022, 0.2425, 0], ["La", "4g", 0.3311, 0.4418, 0], ["La", "4g", 0.335, 0.0485, 0], ["Pd", "2a", 0, 0, 0], ["Ga", "2c", 0, 0.5, 0], ["Ga", "4g", 0.3291, 0.749, 0]], "relaxed_in": "r²SCAN", "before_relaxation": {"source": "a calculated one from the Alexandria database", "space_group": "Pnnm", "cell": {"a": 9.458, "b": 11.494, "c": 5.372}, "sites": [["La", "4g", 0.0026, 0.2438, 0], ["La", "4g", 0.3325, 0.4396, 0], ["La", "4g", 0.3347, 0.0522, 0], ["Pd", "2a", 0, 0, 0], ["Ga", "2c", 0, 0.5, 0], ["Ga", "4g", 0.3286, 0.7503, 0]]}}, "values": {"formation_energy_eV_per_atom": -0.524, "energy_above_hull_meV_per_atom": 91, "cohesive_energy_eV_per_atom": 4.14, "band_gap_eV": 0.0, "states_at_fermi_level_per_eV_per_atom": 0.82, "unenhanced_sommerfeld_coefficient_mJ_per_K2_per_mol_of_atoms": 1.93, "density_g_per_cm3": 6.55, "volume_Å3_per_atom": 29.11, "magnetic_order": "none", "dimensions_of_bonding": 3, "is_polar": false, "nearest_neighbours_Å": {"La–Pd": 2.77, "La–Ga": 2.94}, "neighbours": {"La1": "1 Pd at 2.77 Å, 4 Ga (1 at 2.94, 2 at 3.13 and 1 at 3.14 Å) and 6 La at 3.78 to 3.93 Å", "La2": "2 Pd at 3.20 Å, 5 Ga at 3.20 to 3.89 Å and 6 La at 3.35 to 3.86 Å", "La3": "6 Ga (3 at 3.16 to 3.42 and 3 at 3.86 to 3.93 Å), 1 Pd at 3.22 Å and 6 La (3 at 3.31 to 3.35 and 3 at 3.85 to 3.93 Å)", "Pd": "8 La (2 at 2.77, 4 at 3.20 and 2 at 3.22 Å, the nearest two 180° apart)", "Ga1": "8 La (2 at 2.94, 4 at 3.16 and 2 at 3.20 Å)", "Ga2": "11 La at 3.13 to 3.93 Å"}, "lowest_mixture_of_other_formulas": [{"formula": "La5Ga3", "space_group": "P4/ncc", "share_of_atoms": 0.8, "formation_energy_eV_per_atom": -0.557, "structure_is_from": "the Materials Project"}, {"formula": "LaPd", "space_group": "Cmcm", "share_of_atoms": 0.2, "formation_energy_eV_per_atom": -0.844, "structure_is_from": "the Materials Project"}], "energy_above_that_mixture_meV_per_atom": 91}, "notes_on_the_results": {"notes": ["DFT reaches this structure both by itself and after a learned potential has taken the relaxation's first steps. No distortion of lower symmetry was looked for, except any that an order of spins or orbitals brings, so the crystal may be unstable against one.", "No lower state came from starting with parallel or opposed spins."]}, "run_times": {"relaxation_and_ground_state": ["The learned potential PET-MAD, first guess at the structure, which DFT may not use (20 atoms): 17 s on 4 vCPUs (AMD EPYC).", "r²SCAN single point, 3 runs (20 atoms): from 28 s (60 k-points, light settings) to 64 s (16 k-points, spin-polarised) on 4 vCPUs (Intel Xeon), summing to 2.5 min.", "r²SCAN single point, 10 runs (20 atoms): from 17 s to 54 s (both of those: 60 k-points, spin-polarised, light settings) on 16 vCPUs, summing to 5.9 min.", "r²SCAN relaxation, 2 runs (20 atoms): 23 s (45 k-points, 4 steps) and 50 s (72 k-points, 7 steps) on 16 vCPUs (Intel Xeon).", "r²SCAN single point with band energies (20 atoms, 90 k-points, bands at 102 k-points): 75 s on 16 vCPUs (Intel Xeon).", "Together these used 2.4 vCPU-hours."]}}